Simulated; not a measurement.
{"formula": "MgHfIrPt", "space_group": "F-43m", "property": "relaxed structure and formation energy", "method": {"name": "r²SCAN", "program": "our DFT code", "known_error": "On alloys and other crystals with few anions or none in our tests, it missed measured formation enthalpies by 0.05 eV per atom and volumes by 1.5% on average. Its competing phases and elements may have used any of our builds. Put on one zero, their energies agreed within 0.13 meV per atom in nine of ten, but about one magnetic run in fifty ended in another state."}, "notes": ["A learned potential took the relaxation's first steps, and DFT finished it. No distortion of lower symmetry was looked for, except any that an order of spins or orbitals brings, so the crystal may be unstable against one.", "The values with spin–orbit coupling rest on a further run, with no atom moved. All the others leave it out. In our tests on six compounds, our DFT code and VASP differed by 0.01 eV per atom on average in the coupling's effect on the formation energy.", "The hull is built from a list of measured and predicted phases of these elements, in the same method. Most of those were relaxed by a learned potential and then loosely by DFT, which in a few left the potential's cell as it was.", "In our tests the cohesive energies of 22 transition metals missed by 0.4 eV per atom on average, and a compound carries its elements' errors in proportion.", "The states at the Fermi level are averaged over about 0.1 eV.", "Our list of phases has no other structure of this formula, so none was compared."], "structure": {"cell": {"a": 6.417}, "sites": [["Mg", "4a", 0, 0, 0], ["Hf", "4b", 0.5, 0.5, 0.5], ["Ir", "4c", 0.25, 0.25, 0.25], ["Pt", "4d", 0.75, 0.75, 0.75]], "relaxed_in": "r²SCAN", "before_relaxation": {"source": "a calculated one from the Alexandria database", "space_group": "F-43m", "cell": {"a": 6.458}, "sites": [["Mg", "4a", 0, 0, 0], ["Hf", "4b", 0.5, 0.5, 0.5], ["Ir", "4c", 0.25, 0.25, 0.25], ["Pt", "4d", 0.75, 0.75, 0.75]]}}, "values": {"formation_energy_eV_per_atom": -0.94, "energy_above_hull_meV_per_atom": 47, "cohesive_energy_eV_per_atom": 6.16, "band_gap_eV": 0.0, "states_at_fermi_level_per_eV_per_atom": 0.44, "unenhanced_sommerfeld_coefficient_mJ_per_K2_per_mol_of_atoms": 1.03, "density_g_per_cm3": 14.83, "volume_Å3_per_atom": 16.52, "magnetic_order": "none", "formation_energy_with_spin_orbit_eV_per_atom": -0.923, "band_gap_with_spin_orbit_eV": 0.0, "states_at_fermi_level_with_spin_orbit_per_eV_per_atom": 0.47, "dimensions_of_bonding": 3, "is_polar": false, "nearest_neighbours_Å": {"Hf–Ir": 2.78, "Mg–Ir": 2.78, "Mg–Pt": 2.78}, "neighbours": {"Mg": "4 Ir at 2.78 Å, 4 Pt at 2.78 Å and 6 Hf at 3.21 Å", "Hf": "4 Ir at 2.78 Å, 4 Pt at 2.78 Å and 6 Mg at 3.21 Å", "Ir": "4 Hf at 2.78 Å, 4 Mg at 2.78 Å and 6 Pt at 3.21 Å", "Pt": "4 Mg at 2.78 Å, 4 Hf at 2.78 Å and 6 Ir at 3.21 Å"}, "lowest_mixture_of_other_formulas": [{"formula": "MgHfIr2", "space_group": "Fm-3m", "share_of_atoms": 0.5, "formation_energy_eV_per_atom": -0.908, "structure_is_from": "the Materials Project"}, {"formula": "Mg5HfPt6", "space_group": "Cmmm", "share_of_atoms": 0.3, "formation_energy_eV_per_atom": -0.962, "structure_is_from": "Alexandria"}, {"formula": "HfPt", "space_group": "Cmcm", "share_of_atoms": 0.2, "formation_energy_eV_per_atom": -1.221, "structure_is_from": "the Materials Project"}], "energy_above_that_mixture_meV_per_atom": 47}, "notes_on_the_results": {"notes": ["The formation energy is relative to hcp Mg, hcp Hf, fcc Ir and fcc Pt.", "No lower state came from starting with parallel or opposed spins."]}, "run_times": {"relaxation_and_ground_state": ["The learned potential PET-MAD, first guess at the structure, which DFT may not use (4 atoms): 13 s on 4 vCPUs (AMD EPYC).", "Our DFT code, r²SCAN single point, 7 runs: from 6 s (4 atoms, 8×8×8 k-mesh, spin-polarised, light settings) to 20 s (8 atoms, 256 k-points, spin-polarised, light settings) on 4 vCPUs, summing to 84 s.", "Our DFT code, r²SCAN relaxation, 2 runs (4 atoms): 11 s (8×8×8 k-mesh, 3 steps) and 32 s (15×15×15 k-mesh, 4 steps) on 4 vCPUs (Intel Xeon).", "Our DFT code, r²SCAN single point with band energies (4 atoms, 9×9×9 k-mesh, bands at 132 k-points): 17 s on 4 vCPUs (Intel Xeon).", "Our DFT code, r²SCAN single point with density of states (4 atoms, 13×13×13 k-mesh): 19 s on 4 vCPUs (Intel Xeon).", "Our DFT code, r²SCAN+SOC single point with density of states (4 atoms, 13×13×13 k-mesh): 13 s on 16 vCPUs (Intel Xeon).", "Together these used 15 vCPU-minutes."]}}